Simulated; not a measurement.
{"formula": "AgVF6", "space_group": "C2/m", "property": "Bader charges", "method": {"name": "r²SCAN, with Bader's analysis of the density", "program": "our DFT code", "known_error": "In our tests on over 100 crystals, our DFT code's and VASP's mean charges of an element differed by 0.01 e in the median, and by about 0.3 e at most, in perchlorates, where our DFT code's match a calculation with all the electrons."}, "notes": ["A Bader charge is not an oxidation state: in a salt it's usually smaller, and in an alloy it also counts how the atoms share the space.", "Our own script averages the atoms' charges, and gives any maximum of the density on a bond between two like atoms of a non-metal or metalloid to those atoms.", "The remaining notes are on the crystal's structure and ground state.", "r²SCAN puts Cu's and Ag's filled d levels too high, so such a compound's gap is typically 1 to 2 eV too narrow, and can close."], "caution": "The crystal's structure or ground state is in some doubt; see the notes after the results.", "structure": {"cell": {"a": 8.079, "b": 6.165, "c": 5.184, "beta": 116.81}, "sites": [["Ag", "2a", 0, 0, 0], ["V", "2d", 0, 0.5, 0.5], ["F", "4i", 0.271, 0, 0.4714], ["F", "8j", 0.0702, 0.2954, 0.7736]], "relaxed_in": "r²SCAN", "starting_structure": "a calculated one, made by putting other elements into a structure from the Materials Project or the Crystallography Open Database and relaxing it with the learned potential PET-OMat"}, "values": {"mean_charges_e": {"Ag": 0.96, "V": 2.61, "F": -0.6}, "mean_basin_volumes_Å3": {"Ag": 19.1, "V": 5.8, "F": 14.8}}, "ground_state": {"method": "r²SCAN", "program": "our DFT code", "energy_above_hull_meV_per_atom": 9, "magnetic_order": "none"}, "notes_on_the_results": {"notes": ["The remaining notes are on the crystal's structure and ground state.", "The crystal's relaxation moved far from the starting structure.", "The crystal lies 9 meV per atom above another structure of this formula, one from Alexandria in space group R-3."]}, "run_times": {"this_property": ["Our DFT code, r²SCAN single point with Bader charges (8 atoms, 336 k-points): 17 s on 4 vCPUs (AMD EPYC)."]}}